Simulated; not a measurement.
{"formula": "CaNiPN", "space_group": "P4/nmm", "property": "electric field gradients and quadrupole couplings", "method": {"name": "r²SCAN", "program": "our DFT code", "known_error": "In our tests on 74 crystals, 83 quadrupole couplings of various elements lay typically 10% from the measured ones, and within 25% four times in five, though small ones can be far off."}, "notes": ["The gradients are for atoms at rest. Vzz is the tensor's principal value of largest size. A coupling is the size of eQVzz/h, for the isotope's tabulated quadrupole moment Q (Stone, IAEA, INDC(NDS)-0833, 2021).", "The gradient at Ni is less sure than the known error says. In our repeats of gradients over 0.3 × 10²¹ V/m² that passed our other checks, our DFT code's and VASP's sizes differed by over a quarter at 17 of 48 sites of Ni and 12 of 44 of Ir, against 4% of all others."], "caution": "Some of these results are doubtful; see the notes after them.", "values": {"sites": {"Ca": {"Vzz_1e21_V_per_m2": 0.05, "asymmetry": 0.0, "isotope": "43Ca", "quadrupole_coupling_size_MHz": 0.049, "highest_NQR_line_MHz": 0.01}, "Ni": {"Vzz_1e21_V_per_m2": -1.49, "asymmetry": 0.0, "isotope": "61Ni", "quadrupole_coupling_size_MHz": 5.84, "highest_NQR_line_MHz": 2.92}, "P": {"Vzz_1e21_V_per_m2": -0.69, "asymmetry": 0.0}, "N": {"Vzz_1e21_V_per_m2": 1.84, "asymmetry": 0.0, "Vzz_axis": "along c (towards a neighbouring P)", "isotope": "14N", "quadrupole_coupling_size_MHz": 0.908, "highest_NQR_line_MHz": 0.681}}}, "structure": {"origin_choice": 2, "cell": {"a": 3.637, "c": 8.128}, "sites": [["Ca", "2c", 0.25, 0.25, 0.3498], ["Ni", "2a", 0.75, 0.25, 0], ["P", "2c", 0.25, 0.25, 0.8431], ["N", "2c", 0.25, 0.25, 0.6415]], "relaxed_in": "r²SCAN", "starting_structure": "a calculated one, made by putting other elements into a structure from the Materials Project or the Crystallography Open Database and relaxing it with the learned potential PET-OMat"}, "ground_state": {"method": "r²SCAN", "program": "our DFT code", "energy_above_hull_meV_per_atom": 0, "magnetic_order": "none"}, "notes_on_the_results": {"notes": ["By Löwdin's projections, N's p orbital along the axis of Vzz holds 1.34 electrons, and the two across it 1.50 each on average. These counts move charge from anions to cations, so they compare only between sites with like neighbours, and to about 0.03 electron. In our tests an imbalance of under 0.2 electron followed the gradient poorly.", "At Ca, Ni and P, a coarser mesh of k-points may change the gradient by up to a quarter, or by 0.04 × 10²¹ V/m² where it is small."]}, "run_times": {"this_property": ["Our DFT code, r²SCAN single point with electric field gradients (8 atoms, 3,388 k-points): 13 s on 16 vCPUs (AMD EPYC).", "Our DFT code, r²SCAN single point with electric field gradients (8 atoms, 1,690 k-points): 20 s on 4 vCPUs (AMD EPYC).", "Our DFT code, r²SCAN single point (8 atoms, 784 k-points): 22 s on 4 vCPUs (AMD EPYC).", "Together these used 6.3 vCPU-minutes."]}}